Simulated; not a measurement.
{"formula": "WCoPt6", "space_group": "C2/m", "property": "electric field gradients and quadrupole couplings", "method": {"name": "r²SCAN", "program": "dft", "known_error": "These runs use the DFT code's usual PAW data, as the ground state did."}, "notes": ["The gradients are for atoms at rest. Vzz is the tensor's principal value of largest size. A coupling is the size of eQVzz/h, for the isotope's tabulated quadrupole moment Q (Stone, IAEA, INDC(NDS)-0833, 2021). A site's number counts its element's sites in the structure's order.", "Spin–orbit coupling is left out, which can move the gradients at and beside W and Pt. In our tests it moved some heavy elements' by next to nothing, and Bi's in Bi₂Se₃ by over half.", "The gradients are those of the magnetic state, whose order, uneven filling of the orbitals or slight distortion can give a site a gradient or an asymmetry that the structure's symmetry forbids. Where it makes a site's atoms differ, the largest is given. An NQR line leaves out the hyperfine field of that order, which would split it.", "The remaining notes are on the crystal's structure and ground state.", "r²SCAN puts the magnetic metals Cr, Fe and Co too low in energy beside many of their compounds, so one that has been made can seem unstable, most of all where that element is among its competing phases.", "r²SCAN can give a metal moments that are too large, or that the real one lacks, and can choose the wrong order."], "caution": "Some of these results are doubtful; see the notes after them.", "structure": {"cell": {"a": 8.827, "b": 3.877, "c": 7.747, "beta": 116.08}, "sites": [["W", "2a", 0, 0, 0], ["Co", "2c", 0, 0, 0.5], ["Pt", "4i", 0.2498, 0, 0.3762], ["Pt", "4i", 0.25, 0, 0.8748], ["Pt", "4i", 0.4983, 0, 0.7526]], "relaxed_in": "r²SCAN", "starting_structure": "a calculated one from the Alexandria database"}, "values": {"sites": {"W": {"Vzz_1e21_V_per_m2": -1.9, "asymmetry": 0.67}, "Co": {"Vzz_1e21_V_per_m2": -3.56, "asymmetry": 0.58, "isotope": "59Co", "quadrupole_coupling_size_MHz": 36.2, "highest_NQR_line_MHz": 7.48}, "Pt1": {"Vzz_1e21_V_per_m2": 2.35, "asymmetry": 0.05, "Vzz_axis": "at 71° to its shortest bond (to Pt)"}, "Pt2": {"Vzz_1e21_V_per_m2": -1.84, "asymmetry": 0.19, "Vzz_axis": "at 48° to its shortest bond (to Pt)"}, "Pt3": {"Vzz_1e21_V_per_m2": -13.2, "asymmetry": 0.09, "Vzz_axis": "at 90° to its shortest bond (to W)"}}}, "ground_state": {"method": "r²SCAN", "program": "dft", "energy_above_hull_meV_per_atom": 15, "magnetic_order": "ferromagnetic"}, "notes_on_the_results": {"notes": ["By Löwdin's projections in the DFT code, Pt1's d orbitals hold 8.97 electrons, and dxy + dx²−y² − (dxz + dyz)/2 − dz² is +0.03, with z along the axis of Vzz; Pt2's d orbitals hold 8.91 electrons, and dxy + dx²−y² − (dxz + dyz)/2 − dz² is −0.07, with z along the axis of Vzz; Pt3's d orbitals hold 8.98 electrons, and dxy + dx²−y² − (dxz + dyz)/2 − dz² is −0.07, with z along the axis of Vzz. These counts move charge from anions to cations, so they compare only between sites with like neighbours, and to about 0.03 electron. A positive imbalance makes Vzz more positive, but uneven p orbitals, which aren't counted, often outweigh it.", "The gradient at Pt1, Pt2 and Pt3 is what is left of large parts that cancel.", "At W and Co, a coarser mesh of k-points may change the gradient by up to a quarter, or by 0.04 × 10²¹ V/m² where it is small.", "We haven't compared a gradient at W, Pt1, Pt2 and Pt3 with measurement, so the known error doesn't cover it."]}, "run_times": {"this_property": ["r²SCAN single point with electric field gradients (8 atoms, 3,630 k-points, spin-polarised): 5.4 min on 16 vCPUs (Intel Xeon).", "r²SCAN single point with electric field gradients on a coarser k-mesh as a check (8 atoms, 1,728 k-points, spin-polarised): 2.0 min on 16 vCPUs (Intel Xeon).", "r²SCAN single point (8 atoms, 960 k-points, spin-polarised): 81 s on 16 vCPUs (AMD EPYC).", "Together these used 2.3 vCPU-hours."]}}